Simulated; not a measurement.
{"material": "amorphous SiO₂/largely crystalline HfO₂ with an oxide layer of 75% Sn and 25% Ce", "family": "dipole layers between amorphous silica and largely crystalline hafnia", "design": {"dopant": "Sn", "codopant": "Ce", "share": 25}, "added_cations_1e14_per_cm2": {"Ce": 1.81, "Sn": 5.44}, "method": "Learned potentials made this structure. NEP89 quenched the two films, and PET-MAD relaxed them, and then, with every mass set to 25 u, melted the middle of the stack at 5000 K, held it at 3200 K for 4.5 ps, cooled it to 1400 K in 9 ps and then to 100 K, and relaxed it. r²SCAN at 500 eV (PAW, Γ point, dipole correction) then relaxed it for up to 12 steps, towards 0.12 eV/Å. Atoms tagged 0 stayed where the potentials put them, and those tagged 2 moved as one body. The undoped stacks' and crystalline oxides' values were calculated beforehand in the DFT code, with the same PAW files. A threshold shift is the vacuum step of a blank, which is the same stack with a layer of HfO₂, less this stack's.", "check_against_measurements": "This method missed its check: for six elements, differences between mean shifts were 0.32 V off, where 0.25 was allowed and predicting no change gives 0.44. That supports a large change's direction, and not its size. The other quantities are unchecked. No measured shift was compared for Ce. No measured shift was compared for Sn.", "limits": "There is no silicon channel, gate metal or fixed charge, and the layer was put at the interface by hand. The potentials have no explicit long-range electrostatics. PET-MAD's energies favour large dipoles more than r²SCAN's do, so it probably exaggerates differences between layers. The slab's free faces can set its gap. The melt's height is fixed by an assumed volume for each oxide, which the added thickness mostly repeats.", "note": "This is one small glass. Its step scatters from glass to glass by 0.6 to 1.2 V, depending on the layer, so only the mean of many is a prediction. A state's shares are as the DFT code divides it among the atoms, and another division would give other shares.", "zero_of_the_shifts": "The blank only adds HfO₂ to HfO₂, which should shift nothing, yet its vacuum step lies 0.26 ± 0.05 V from that of the stack with no layer, for an unknown cause. So the zero of these shifts is unsure by about that much, and those from the blank were mostly more negative than the measured ones. This layer's mean shift is negative from the blank and positive from the stack with no layer, so the calculation doesn't show which way it moves a threshold.", "threshold_shift_of_all_cells_V": {"mean": -0.17, "standard_error": 0.061, "cells": 120, "mean_from_the_stack_with_no_layer": 0.108}, "r2SCAN": {"vacuum_step_hafnia_less_silica_eV": -0.991, "slab_gap_eV": 0.837, "highest_filled_state_shares": {"O": 0.92, "Si": 0.0, "Hf": 0.08, "Ce": 0.0, "Sn": 0.0}, "lowest_empty_state_shares": {"O": 0.04, "Si": 0.0, "Hf": 0.0, "Ce": 0.96, "Sn": 0.0}, "threshold_shift_V": 0.195, "largest_force_left_eV_per_angstrom": 0.297, "dopants": {"Ce": {"effective_coordination_number": 4.19, "oxygen_bond_angstrom": 2.192, "share_of_its_oxygens_on_Si": 0.44, "share_of_its_oxygens_on_Hf": 0.44}, "Sn": {"effective_coordination_number": 4.91, "oxygen_bond_angstrom": 2.03, "share_of_its_oxygens_on_Si": 0.48, "share_of_its_oxygens_on_Hf": 0.52}}, "Si_O_Si_bridges": 38, "oxygens_on_one_Si": 20, "O_O_bonds": 0}, "structure_from_the_learned_potentials": {"cell_angstrom": [10.5, 10.5, 29.0], "elements": "O Si O O Si O O O Si O O O Si Si O O Si O O Si Si Si O O O O O O O Si Si O O Si O Si Si O Si O O O O O O O Si O O Si O Si O Si O Si O O O Si O O O Si O O Si Si O O O O O O Hf O O Hf O Hf O Hf O O Hf O O O O O O Hf O O Hf Hf O O Hf O Hf O O O O O O Hf Hf Hf O Hf O Hf Hf O Hf O O O O Hf O O O Hf Hf O O Hf O O O Hf O O Hf O O O Hf O O O Ce O Ce O O O Sn O O Sn Sn Sn O O O O O Sn O O O Sn O O", "tags": "111010011110011110000000011011011100110100001000111110100110100100001011222122221211212122112121111122112111112221121122112212211222121112221221111111111111111111111111", "positions_angstrom": [[8.631, 4.71, 13.741], [0.286, 3.967, 17.193], [6.005, 6.199, 8.95], [5.727, 4.44, 7.146], [2.942, 8.017, 10.898], [9.86, 3.636, 5.746], [4.069, 10.345, 7.485], [7.529, 8.213, 10.439], [1.292, 10.264, 16.429], [6.897, 3.859, 9.549], [6.339, 8.081, 12.892], [3.89, 1.062, 5.142], [5.192, 7.603, 5.93], [5.942, 1.139, 10.796], [1.226, 4.576, 9.802], [3.334, 5.624, 8.85], [1.721, 5.937, 9.076], [2.062, 2.992, 5.495], [9.553, 6.292, 5.904], [6.739, 4.906, 8.304], [4.602, 10.347, 5.94], [10.162, 10.208, 6.372], [0.714, 2.523, 7.683], [4.682, 3.587, 5.058], [3.867, 2.398, 7.401], [8.256, 9.802, 12.572], [3.33, 10.183, 13.488], [0.279, 1.008, 5.575], [8.945, 2.433, 8.812], [8.545, 8.708, 9.223], [3.622, 2.554, 5.781], [1.729, 7.179, 10.169], [4.971, 2.2, 11.574], [7.044, 9.016, 11.769], [6.201, 0.14, 6.107], [4.479, 6.776, 8.774], [10.08, 1.914, 15.038], [0.306, 1.482, 10.271], [4.22, 1.172, 8.427], [3.081, 1.447, 9.548], [7.399, 4.626, 5.17], [4.439, 8.884, 5.232], [8.222, 4.952, 7.617], [5.248, 6.187, 5.136], [5.62, 1.164, 9.207], [1.017, 6.368, 7.612], [5.783, 4.693, 5.554], [9.318, 7.638, 8.24], [8.861, 3.576, 11.347], [8.56, 3.327, 12.947], [2.553, 9.585, 11.05], [2.196, 10.465, 12.392], [0.279, 5.56, 17.031], [8.778, 4.847, 6.071], [5.882, 10.142, 11.415], [7.301, 9.563, 6.61], [8.658, 9.953, 5.831], [8.963, 7.11, 15.443], [8.749, 1.108, 18.455], [10.303, 7.266, 6.996], [7.548, 1.513, 10.768], [10.142, 0.188, 7.926], [4.367, 7.405, 7.301], [8.094, 2.915, 10.081], [7.586, 9.566, 8.213], [0.325, 8.695, 6.342], [10.347, 1.604, 8.694], [0.586, 2.57, 6.067], [2.854, 9.856, 16.173], [6.732, 8.081, 6.208], [9.649, 9.499, 10.075], [4.22, 7.906, 9.885], [8.709, 9.38, 21.927], [5.21, 6.657, 22.126], [1.711, 8.131, 23.512], [2.872, 5.685, 20.076], [3.452, 1.735, 23.936], [10.456, 0.295, 22.406], [5.203, 4.128, 21.93], [10.457, 5.544, 22.413], [5.598, 9.76, 14.995], [5.212, 8.13, 23.517], [3.504, 3.015, 19.834], [6.436, 7.193, 15.629], [6.958, 0.293, 22.413], [0.753, 0.843, 15.288], [6.956, 1.733, 23.941], [8.333, 9.11, 17.339], [10.46, 9.426, 23.879], [1.708, 6.656, 22.124], [10.037, 0.39, 20.35], [8.565, 9.845, 19.332], [1.706, 1.407, 22.12], [3.763, 7.416, 15.016], [8.704, 2.88, 23.517], [7.563, 5.61, 15.172], [4.879, 9.166, 17.766], [5.102, 3.756, 18.126], [4.536, 0.567, 16.279], [1.176, 0.436, 17.902], [1.704, 2.879, 23.514], [6.963, 9.426, 23.89], [1.972, 7.451, 17.997], [8.639, 1.448, 15.651], [3.459, 6.987, 23.936], [3.807, 0.417, 20.162], [1.707, 3.454, 17.839], [5.217, 1.98, 19.244], [1.784, 7.356, 20.003], [3.33, 4.592, 18.478], [10.456, 1.732, 23.937], [3.458, 5.544, 22.411], [8.709, 6.657, 22.125], [2.095, 1.618, 19.239], [9.264, 2.369, 19.996], [8.707, 1.41, 22.124], [8.661, 6.858, 19.967], [10.493, 6.067, 20.351], [3.462, 9.429, 23.888], [10.461, 6.984, 23.94], [7.317, 4.254, 16.603], [10.068, 7.409, 17.161], [5.215, 9.377, 21.931], [5.208, 1.406, 22.127], [3.705, 1.471, 17.864], [8.711, 8.13, 23.514], [6.957, 5.542, 22.414], [7.088, 5.604, 20.315], [4.919, 6.297, 18.23], [3.457, 0.293, 22.41], [6.947, 4.175, 23.891], [1.714, 9.378, 21.927], [0.384, 8.944, 16.232], [5.204, 2.881, 23.516], [7.182, 8.354, 19.844], [0.603, 2.708, 20.043], [5.186, 9.198, 19.816], [8.698, 4.129, 21.933], [6.961, 6.983, 23.942], [1.704, 4.128, 21.93], [6.587, 5.116, 18.452], [10.449, 4.175, 23.887], [3.453, 4.178, 23.888], [4.601, 2.045, 14.987], [7.632, 8.955, 15.424], [3.44, 7.469, 12.355], [2.398, 2.987, 10.777], [8.311, 6.304, 18.089], [5.733, 4.882, 14.279], [0.043, 3.322, 15.699], [7.82, 2.379, 17.241], [7.144, 2.608, 13.222], [3.239, 5.399, 16.471], [9.759, 0.212, 11.593], [3.823, 5.436, 14.615], [3.779, 7.604, 17.103], [6.66, 0.364, 20.132], [0.661, 10.065, 12.758], [7.192, 3.096, 19.202], [3.545, 8.2, 20.165], [2.176, 1.589, 12.24], [5.22, 3.01, 13.435], [10.0, 8.277, 19.148], [9.507, 3.446, 18.077], [3.481, 4.164, 13.118], [4.539, 8.658, 13.622], [6.159, 1.246, 17.406], [9.744, 2.201, 13.401]]}, "structure_after_r2SCAN": {"cell_angstrom": [10.5, 10.5, 29.0], "elements": "O Si O O Si O O O Si O O O Si Si O O Si O O Si Si Si O O O O O O O Si Si O O Si O Si Si O Si O O O O O O O Si O O Si O Si O Si O Si O O O Si O O O Si O O Si Si O O O O O O Hf O O Hf O Hf O Hf O O Hf O O O O O O Hf O O Hf Hf O O Hf O Hf O O O O O O Hf Hf Hf O Hf O Hf Hf O Hf O O O O Hf O O O Hf Hf O O Hf O O O Hf O O Hf O O O Hf O O O Ce O Ce O O O Sn O O Sn Sn Sn O O O O O Sn O O O Sn O O", "tags": "111010011110011110000000011011011100110100001000111110100110100100001011222122221211212122112121111122112111112221121122112212211222121112221221111111111111111111111111", "positions_angstrom": [[8.418, 4.48, 13.769], [-0.245, 3.602, 16.955], [6.005, 6.197, 8.948], [5.727, 4.44, 7.146], [2.903, 7.878, 10.905], [9.86, 3.636, 5.746], [4.069, 10.345, 7.485], [7.515, 8.133, 10.347], [0.958, 9.904, 16.169], [6.872, 3.836, 9.524], [6.206, 7.97, 12.656], [3.89, 1.062, 5.142], [5.192, 7.603, 5.93], [5.951, 1.102, 10.68], [1.274, 4.477, 9.736], [3.346, 5.611, 8.812], [1.732, 5.87, 9.041], [2.062, 2.992, 5.495], [9.553, 6.292, 5.904], [6.739, 4.906, 8.304], [4.602, 10.347, 5.94], [10.162, 10.208, 6.372], [0.714, 2.523, 7.683], [4.682, 3.587, 5.058], [3.867, 2.398, 7.401], [8.14, 9.694, 12.505], [3.197, 9.826, 13.6], [0.279, 1.008, 5.575], [8.951, 2.449, 8.776], [8.546, 8.701, 9.206], [3.622, 2.554, 5.781], [1.694, 7.078, 10.158], [4.946, 2.15, 11.415], [6.944, 8.948, 11.625], [6.201, 0.14, 6.107], [4.479, 6.776, 8.774], [9.826, 1.528, 14.831], [0.266, 1.481, 10.281], [4.22, 1.172, 8.427], [3.089, 1.368, 9.557], [7.399, 4.626, 5.17], [4.439, 8.884, 5.232], [8.222, 4.952, 7.617], [5.248, 6.187, 5.136], [5.671, 1.207, 9.09], [1.017, 6.368, 7.612], [5.783, 4.693, 5.554], [9.318, 7.638, 8.24], [8.766, 3.554, 11.341], [8.377, 3.167, 12.888], [2.544, 9.434, 11.11], [2.142, 10.267, 12.451], [-0.297, 5.183, 16.799], [8.778, 4.847, 6.071], [5.849, 10.101, 11.231], [7.301, 9.563, 6.61], [8.658, 9.953, 5.831], [8.754, 6.879, 15.063], [8.246, 0.67, 18.121], [10.303, 7.266, 6.996], [7.562, 1.467, 10.698], [10.142, 0.188, 7.926], [4.367, 7.405, 7.301], [8.074, 2.896, 10.032], [7.586, 9.566, 8.213], [0.325, 8.695, 6.342], [10.347, 1.604, 8.694], [0.586, 2.57, 6.067], [2.508, 9.375, 16.079], [6.732, 8.081, 6.208], [9.613, 9.516, 10.077], [4.197, 7.862, 9.91], [8.256, 8.878, 21.452], [4.757, 6.155, 21.651], [1.257, 7.629, 23.037], [2.406, 5.33, 19.586], [2.998, 1.233, 23.46], [10.003, -0.208, 21.93], [4.75, 3.625, 21.454], [10.003, 5.041, 21.938], [5.495, 9.597, 14.789], [4.759, 7.628, 23.041], [2.98, 2.614, 19.448], [6.219, 7.07, 15.057], [6.504, -0.209, 21.938], [0.628, 0.622, 15.093], [6.502, 1.23, 23.466], [8.165, 8.669, 17.002], [10.007, 8.924, 23.404], [1.254, 6.154, 21.649], [9.662, -0.1, 19.918], [8.206, 9.372, 18.956], [1.253, 0.905, 21.645], [3.487, 7.068, 14.996], [8.251, 2.377, 23.042], [7.337, 5.431, 15.174], [4.687, 8.903, 17.385], [4.53, 3.306, 17.708], [4.132, 0.287, 15.875], [0.698, -0.044, 17.653], [1.251, 2.377, 23.038], [6.51, 8.924, 23.414], [1.364, 7.044, 17.514], [8.412, 0.92, 15.376], [3.006, 6.485, 23.46], [3.336, -0.009, 19.768], [1.116, 2.998, 17.616], [4.672, 1.567, 18.865], [1.257, 6.954, 19.599], [2.774, 4.168, 17.989], [10.003, 1.23, 23.462], [3.004, 5.042, 21.936], [8.256, 6.155, 21.65], [1.571, 1.227, 18.98], [8.7, 1.954, 19.661], [8.253, 0.908, 21.648], [8.204, 6.276, 19.4], [10.024, 5.524, 19.876], [3.009, 8.927, 23.412], [10.008, 6.482, 23.465], [6.786, 3.738, 16.227], [9.834, 7.17, 16.769], [4.762, 8.875, 21.456], [4.754, 0.904, 21.652], [3.19, 1.066, 17.473], [8.258, 7.628, 23.038], [6.504, 5.04, 21.939], [6.621, 5.128, 19.833], [4.389, 5.855, 17.607], [3.004, -0.209, 21.935], [6.494, 3.673, 23.415], [1.26, 8.876, 21.451], [0.024, 8.683, 15.698], [4.751, 2.379, 23.04], [6.803, 7.839, 19.388], [0.021, 2.271, 19.762], [4.904, 8.758, 19.385], [8.245, 3.627, 21.457], [6.508, 6.481, 23.466], [1.251, 3.626, 21.455], [6.004, 4.6, 18.012], [9.996, 3.673, 23.411], [3.0, 3.676, 23.412], [4.254, 1.858, 14.699], [7.549, 8.774, 14.977], [3.368, 7.206, 12.318], [2.333, 2.856, 10.836], [7.673, 5.853, 17.462], [5.433, 4.7, 14.144], [-0.42, 2.975, 15.456], [7.379, 1.931, 16.868], [6.993, 2.394, 13.149], [2.488, 4.616, 15.978], [9.674, 0.208, 11.609], [3.481, 5.123, 14.428], [3.274, 7.522, 17.037], [6.246, -0.152, 19.725], [0.57, 9.927, 12.702], [6.621, 2.631, 18.85], [3.077, 7.833, 19.276], [2.213, 1.384, 12.282], [5.076, 2.866, 13.289], [9.653, 7.761, 18.836], [8.95, 3.061, 17.787], [3.306, 3.98, 12.781], [4.48, 8.254, 13.659], [5.696, 0.888, 17.017], [9.535, 1.895, 13.182]]}, "run_times": ["melt and quench of 2 cells with the learned potential PET-MAD, 64 runs (168 atoms): 2,030 to 7,468 s each on 4 vCPUs (AMD EPYC, Intel Xeon).", "r²SCAN relaxation, 128 runs (168 atoms): 374 to 7,427 s each on 16 vCPUs (AMD EPYC, Intel Xeon).", "HSE06 single point, 3 runs (168 atoms): 549 to 1,929 s each on 16 vCPUs (AMD EPYC, Intel Xeon)."]}